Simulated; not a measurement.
{"formula": "MgRhCuGa", "space_group": "Pmmm", "property": "plasma frequency and Fermi velocity", "method": {"name": "r²SCAN", "program": "The DFT code and BoltzTraP2 26.3.1", "known_error": "In our tests on 28 metals, its plasma frequencies missed the measured ones by 13% in the median and were mostly too high, most of all in the magnets Fe and FeSn, at 1.7 and 2.6 times the measured."}, "notes": ["BoltzTraP2 interpolated the bands from 1408 irreducible k-points. The sums over the Fermi surface are at 300 K, without spin–orbit coupling. The plasma frequency is Drude's, unscreened. All electrons are taken to have one mean free path λ, which isn't calculated. Correlations that make electrons heavier are left out."], "structure": {"cell": {"a": 3.06, "b": 4.234, "c": 4.291}, "sites": [["Mg", "1a", 0, 0, 0], ["Rh", "1d", 0.5, 0, 0.5], ["Cu", "1f", 0.5, 0.5, 0], ["Ga", "1g", 0, 0.5, 0.5]], "relaxed_in": "r²SCAN", "starting_structure": "a calculated one from the Alexandria database"}, "values": {"plasma_frequency_eV": 6.3, "rms_fermi_velocity_1e5_m_per_s": 6.7, "resistivity_times_mean_free_path_1e-16_ohm_m2": 9.28, "lowest_plasma_frequency_eV": 5.02, "highest_plasma_frequency_eV": 7.1, "resistivity_times_mean_free_path_along_best_axis_1e-16_ohm_m2": 7.45, "resistivity_times_mean_free_path_along_worst_axis_1e-16_ohm_m2": 14.9}, "ground_state": {"method": "r²SCAN", "program": "dft", "energy_above_hull_meV_per_atom": 106, "magnetic_order": "none"}, "notes_on_the_results": {"notes": ["The plasma frequency is 7.10 eV along b, 6.60 along c and 5.02 along a, with a root mean square of 6.30. On their own k-mesh, these sums have 0.47 states per eV and atom at the Fermi level.", "The resistivity times λ is 7.45 × 10⁻¹⁶ Ω m² along b, 8.18 along c and 14.9 along a, with a harmonic mean of 9.28."]}, "run_times": {"this_property": ["r²SCAN single point with band energies, 4 runs (4 atoms, 784 k-points): from 13 s (bands at 320 k-points) to 16 s (bands at 576 k-points) on 4 vCPUs (Intel Xeon), summing to 59 s.", "r²SCAN single point with band energies (4 atoms, 784 k-points, bands at 1,408 k-points): 8 s on 16 vCPUs (Intel Xeon).", "BoltzTraP2, band interpolation and Boltzmann transport, 3 runs (4 atoms, 3 bands): from 8 s (576 irreducible k-points) to 14 s (1,408 irreducible k-points) on 4 vCPUs (Intel Xeon), summing to 31 s.", "Together these used 8.1 vCPU-minutes."]}}